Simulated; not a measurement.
{"formula": "BiMn3O8", "space_group": "P4_332", "property": "magnetic ordering temperature, exchange couplings and magnons", "method": {"name": "r²SCAN linear response, with a classical Monte Carlo", "program": "The DFT code and UppASD 6.0.2"}, "notes": ["The spins are turned slightly, with all the electrons free to relax, and the energy is mapped on E = −Σ J e·e over pairs of unit vectors, so a positive J favours parallel spins.", "The magnons are from linear spin-wave theory without anisotropy.", "The response leaves out the U with which the crystal was relaxed.", "The Curie–Weiss temperature is much rougher than an ordering temperature, and can have the wrong sign where couplings compete.", "A coupling's neighbours are the number of such pairs that an atom of its first site has, on average.", "With the same couplings, quantum spins S would have mean-field and Curie–Weiss temperatures (S + 1)/S times as large as these classical ones.", "The values leave out spin–orbit coupling.", "The remaining notes are on the crystal's structure and ground state.", "In our tests on oxides, the gap in r²SCAN with a U missed measured ones by 0.5 eV on average, and was about as often too wide as too narrow.", "r²SCAN+U can choose the wrong magnetic order, or give one to a crystal that really has none."], "structure": {"cell": {"a": 8.473}, "sites": [["Bi", "4a", 0.125, 0.125, 0.125], ["Mn", "12d", 0.125, 0.5983, 0.6517], ["O", "8c", 0.3761, 0.3761, 0.3761], ["O", "24e", 0.0707, 0.8617, 0.097]], "relaxed_in": "r²SCAN+U (U = 1.7 eV on Mn)", "starting_structure": "a calculated one from the Alexandria database"}, "values": {"curie_temperature_K": 378, "mean_field_temperature_K": 502, "curie_weiss_temperature_K": 502, "model_keeps_the_order": true, "magnon_bandwidth_meV": 123, "spin_wave_stiffness_meV_Å2": 263, "exchange_stiffness_pJ_per_m": 5.5, "mean_spins_with_what_they_induce_μB": {"Mn": 2.67}, "chief_couplings": [{"pair": "Mn–Mn", "distance_Å": 2.85, "neighbours": 4, "J_meV": 15.4}, {"pair": "Mn–Mn", "distance_Å": 5.02, "neighbours": 2, "J_meV": 1.1}, {"pair": "Mn–Mn", "distance_Å": 5.02, "neighbours": 4, "J_meV": 0.6}, {"pair": "Mn–Mn", "distance_Å": 5.58, "neighbours": 2, "J_meV": 10.2}, {"pair": "Mn–Mn", "distance_Å": 5.69, "neighbours": 2, "J_meV": -1.5}, {"pair": "Mn–Mn", "distance_Å": 5.74, "neighbours": 2, "J_meV": 10.7}, {"pair": "Mn–Mn", "distance_Å": 6.33, "neighbours": 2, "J_meV": 12.5}]}, "ground_state": {"method": "r²SCAN+U", "program": "dft", "energy_above_hull_meV_per_atom": 123, "magnetic_order": "ferromagnetic"}, "notes_on_the_results": {"notes": ["In this calculation it is an insulator.", "All of one atom's couplings add up to: Mn +130 meV. The model fades them out between 7 and 14 Å, and each sum is of the faded ones, though the chief couplings are given whole.", "In the model this order is stable against every small turn, so no spiral, canting or other order lies lower.", "The response is on a k-mesh of 32 points, with a smearing of 0.05 eV.", "For Cr, Mn, Fe and Ni, r²SCAN's couplings are usually too strong (judging by Alaei et al., arXiv:2504.15764). Classical spins order too low, which partly hides that in the temperature."]}, "run_times": {"this_property": ["r²SCAN single point (48 atoms, 32 k-points, spin-polarised, light settings): 21 s on 16 vCPUs (Intel Xeon).", "r²SCAN single point with exchange couplings (48 atoms, 32 k-points, spin-polarised): 12 min on 16 vCPUs (Intel Xeon).", "UppASD, classical Heisenberg Monte Carlo temperature scan with the model's ground state and spin waves (12 spins and 1,392 couplings per cell, supercells of some thousands of spins): 1.7 min on 2 vCPUs (AMD EPYC).", "Together these used 3.2 vCPU-hours."]}}